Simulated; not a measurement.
{"formula": "MoRhPt2", "space_group": "I-4m2", "property": "relaxed structure and formation energy", "method": {"name": "r²SCAN", "program": "dft", "known_error": "On alloys and other crystals with few anions or none in our tests, it missed measured formation enthalpies by 0.05 eV per atom and volumes by 1.5% on average. Its competing phases and elements may have used any of our builds. Put on one zero, their energies agreed within 0.13 meV per atom in nine of ten, but about one magnetic run in fifty ended in another state."}, "notes": ["A learned potential took the relaxation's first steps, and DFT finished it. No distortion of lower symmetry was looked for, except any that an order of spins or orbitals brings, so the crystal may be unstable against one.", "The values with spin–orbit coupling rest on a further run, with no atom moved. All the others leave it out.", "The hull is built from a list of measured and predicted phases of these elements, in the same method. Most of those were relaxed by a learned potential and then loosely by DFT, which in a few left the potential's cell as it was.", "In our tests the cohesive energies of 22 transition metals missed by 0.4 eV per atom on average, and a compound carries its elements' errors in proportion.", "The states at the Fermi level are averaged over about 0.1 eV.", "A label such as Pt1 counts that element's sites, in the structure's order.", "The formation energy is relative to bcc Mo, fcc Rh and fcc Pt.", "Our list of phases has no other structure of this formula, so none was compared."], "structure": {"cell": {"a": 3.892, "c": 7.818}, "sites": [["Mo", "2a", 0, 0, 0], ["Rh", "2c", 0, 0.5, 0.25], ["Pt", "2b", 0, 0, 0.5], ["Pt", "2d", 0, 0.5, 0.75]], "relaxed_in": "r²SCAN", "before_relaxation": {"source": "a calculated one from the Alexandria database", "space_group": "I-4m2", "cell": {"a": 3.921, "c": 7.889}, "sites": [["Mo", "2a", 0, 0, 0], ["Rh", "2c", 0, 0.5, 0.25], ["Pt", "2b", 0, 0, 0.5], ["Pt", "2d", 0, 0.5, 0.75]]}}, "values": {"formation_energy_eV_per_atom": -0.276, "energy_above_hull_meV_per_atom": 40, "cohesive_energy_eV_per_atom": 5.88, "band_gap_eV": 0.0, "states_at_fermi_level_per_eV_per_atom": 0.92, "unenhanced_sommerfeld_coefficient_mJ_per_K2_per_mol_of_atoms": 2.16, "density_g_per_cm3": 16.52, "volume_Å3_per_atom": 14.8, "magnetic_order": "none", "formation_energy_with_spin_orbit_eV_per_atom": -0.271, "band_gap_with_spin_orbit_eV": 0.0, "states_at_fermi_level_with_spin_orbit_per_eV_per_atom": 0.88, "dimensions_of_bonding": 3, "is_polar": false, "nearest_neighbours_Å": {"Mo–Pt": 2.75, "Rh–Pt": 2.75}, "neighbours": {"Mo": "8 Pt (4 at 2.75 and 4 at 2.76 Å) and 4 Rh at 2.76 Å [cuboctahedron]", "Rh": "8 Pt (4 at 2.75 and 4 at 2.76 Å) and 4 Mo at 2.76 Å [cuboctahedron]", "Pt1": "4 Mo at 2.75 Å, 4 Rh at 2.76 Å and 4 Pt at 2.76 Å [cuboctahedron]", "Pt2": "4 Rh at 2.75 Å, 4 Mo at 2.76 Å and 4 Pt at 2.76 Å [cuboctahedron]"}, "shortest_distances_of_other_pairs_Å": {"Mo–Mo": 3.89, "Rh–Rh": 3.89}, "lowest_mixture_of_other_formulas": [{"formula": "MoPt2", "space_group": "Immm", "share_of_atoms": 0.625, "formation_energy_eV_per_atom": -0.387, "structure_is_from": "the Materials Project"}, {"formula": "MoRh6Pt2", "space_group": "Fmm2", "share_of_atoms": 0.375, "formation_energy_eV_per_atom": -0.197, "structure_is_from": "our own calculations"}], "energy_above_that_mixture_meV_per_atom": 40}, "notes_on_the_results": {"notes": ["No lower state came from starting with parallel or opposed spins."]}, "run_times": {"relaxation_and_ground_state": ["The learned potential PET-MAD, first guess at the structure, which DFT may not use (4 atoms): 11 s on 4 vCPUs (Intel Xeon).", "r²SCAN single point, 15 runs: from 7 s (4 atoms, 600 k-points, light settings) to 34 s (8 atoms, 300 k-points, spin-polarised, light settings) on 4 vCPUs (AMD EPYC), summing to 3.6 min.", "r²SCAN relaxation (4 atoms, 600 k-points, 4 steps): 12 s on 4 vCPUs (AMD EPYC).", "r²SCAN relaxation (4 atoms, 3,456 k-points, 5 steps): 14 s on 16 vCPUs (AMD EPYC).", "r²SCAN single point with band energies (4 atoms, 800 k-points, bands at 301 k-points): 13 s on 4 vCPUs (AMD EPYC).", "r²SCAN single point with density of states (4 atoms, 15×15×15 k-mesh): 22 s on 4 vCPUs (AMD EPYC).", "r²SCAN+SOC single point with density of states (4 atoms, 15×15×15 k-mesh): 27 s on 16 vCPUs (AMD EPYC).", "Together these used 29 vCPU-minutes."]}}